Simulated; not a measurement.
{"step": "HCl* → Cl* + H*", "face": "PtSi(011)", "about": "Part of a network of reactions for the thermal atomic layer deposition of PtSi on itself. The slab was cut from the crystal at rev-vdW-DF2's lattice (a = 5.657, b = 3.626, c = 5.967 Å), and is 8.2 Å thick, with its lowest 50% of atoms held and Si outermost. In rev-vdW-DF2 it had the lowest surface energy of 37 endings of 9 low-index faces that aren't polar, each in its smallest cell, at chemical potentials midway between those of the film's equilibria with its two neighbouring solids. In rev-vdW-DF2's tests of this slab with Cl, CO and an adatom, a finer k-mesh than the energies' moved an energy of adsorption by up to 0.02 eV (1.4%), and more held layers by 0.11 eV (9.7%), where the percentages are of those energies' mean size.", "method": "Plane-wave PAW DFT in our DFT code. rev-vdW-DF2 made the structures and vibrations, from starts that learned potentials proposed, and r²SCAN+rVV10, optB88-vdW and RPBE are single points on those structures. optB88-vdW is close kin to rev-vdW-DF2, so their agreement shows little, and RPBE has no dispersion, so it binds large fragments too weakly. A star marks what is adsorbed. Each fragment is alone in its cell on a clean face, where a film that grows is crowded and rough. Energies are electronic, with no zero-point energy unless they say so. The slab is Pt48Si48, with its lowest 48 atoms held, in a cell of 1.58 nm² by 25 Å, with a dipole correction. Its k-mesh is 2×2 shifted for structures and 2×2 shifted for energies, which are extrapolated from a Gaussian smearing of 0.2 eV. Each energy had a search for lower electronic states. rev-vdW-DF2's also tested for a magnet, and the other methods have spin only where it found one. Wavenumbers are with the slab held still, so by the reduced mass the stretch of a bond to one of its atoms is too low, by up to about half where that atom is much the lighter. Reactants and products are each at their lowest found, and apart, from runs that aren't among those timed here. Free molecules and solids were relaxed in rev-vdW-DF2 too, in cells and meshes of their own, and each method has one cutoff for them and the slab. Atoms count as bonded within 1.22 times the sum of their covalent radii plus 0.1 Å, and hollows of different stacking aren't told apart.", "search": "The learned potential PET-MAD began 18 scans and 40 guesses with the bonds half made, and refined the lowest, which it also tried at 24 other places. Another learned potential climbed from 32 copies of the lowest tops. DFT tried 4 of the lowest paths, and a lower one may exist. Moves between sites and conformers are taken to be faster than the step. One calculator jumped between all these structures, which is the likely cause of any warning on its trajectory's energy.", "known_errors": ["Against 15 barriers of small molecules on Ru, Rh, Ir and NiAl, derived from measurements (three are those of functionals that match molecular beams, one of them RPBE), the mean absolute error was 0.41 eV (46% of the mean size) in rev-vdW-DF2, 0.50 (55%) in r²SCAN+rVV10, 0.35 (39%) in optB88-vdW and 0.16 (18%) in RPBE. On average rev-vdW-DF2 put the 7 from the gas 0.56 eV (77%) too low, the 5 splittings on the surface 0.29 eV (31%) too low and the 3 recombinations 0.28 eV (22%) too high. In rev-vdW-DF2, 29 differences between them of over 0.2 eV (0.87 on average) were 58% off, and 86% had the right sign. So rev-vdW-DF2 missed our pass mark (0.2 eV and 25%, with differences under 50% off and 85% right in sign). RPBE met it. Trends between faces are barely tested. No measured case had a halogen, a precursor or a large ligand, or was on Mo or a silicide.", "A random 162 steps were searched again on PET-MAD alone, about three times as hard and from another seed. In rev-vdW-DF2 its top was over 0.1 eV lower (about 14% of a typical barrier) in 24, and that much higher in 11. Only 10 of the lower ones were converged saddles that lead to the products, and those were at most 0.5 eV lower.", "As a test of the program alone, VASP made r²SCAN+rVV10 single points on the same structures for 1099 steps of smaller fragments without spin. Its barriers differed from our DFT code's by a mean 0.004 eV (0.6% of their mean size), and by at most 0.03."], "outcome": "The top is a saddle that was converged on DFT's forces, with a negative curvature along its mode. DFT relaxations from its two sides gave the structures before and after it. Those could stop at 0.05 eV/Å, so either may be a shelf and no true minimum.", "top_above_the_reactants_eV": {"rev-vdW-DF2": 0.14, "r²SCAN+rVV10": 0.11, "optB88-vdW": 0.18, "RPBE": 0.15, "range": "0.07 eV, 48% of their mean size (0.07 eV without RPBE)"}, "top_above_the_free_molecule_eV": {"rev-vdW-DF2": -0.11, "r²SCAN+rVV10": -0.15, "optB88-vdW": -0.1, "RPBE": 0.2, "range": "0.35 eV, 250% of their mean size (0.05 eV without RPBE)", "signs": "differ, but only by RPBE's"}, "reaction_energy_eV": {"rev-vdW-DF2": -1.94, "r²SCAN+rVV10": -2.29, "optB88-vdW": -1.94, "RPBE": -1.93, "range": "0.36 eV, 18% of their mean size (0.35 eV without RPBE)", "signs": "agree"}, "rates": {"about": "By transition-state theory, at kT/h over the highest in free energy of the top and the two sides, with no tunnelling, diffusion or count of equivalent paths. Where two fragments meet, a constant is per site, and is to be multiplied by both coverages. The adsorbate's atoms vibrate harmonically on a rigid slab, with imaginary modes and those under 50 cm⁻¹ raised to that, which understates the entropy of what is loosely bound.", "°C": [200, 300, 400], "forward": {"rev-vdW-DF2_zero_point_change_to_the_top_eV": -0.05, "rev-vdW-DF2_prefactor_over_the_top_at_300_°C_per_s": "4.6e+11", "log10_rate_constant_per_s": {"rev-vdW-DF2": [10.7, 10.9, 11.0], "r²SCAN+rVV10": [11.0, 11.1, 11.2], "optB88-vdW": [10.3, 10.5, 10.6], "RPBE": [10.6, 10.8, 10.9], "range": [0.7, 0.6, 0.6], "range_without_RPBE": [0.7, 0.6, 0.6]}}, "backward": {"rev-vdW-DF2_zero_point_change_to_the_top_eV": -0.08, "rev-vdW-DF2_prefactor_over_the_top_at_300_°C_per_s": "9.7e+12", "log10_rate_constant_per_s": {"rev-vdW-DF2": [-8.4, -4.6, -2.0], "r²SCAN+rVV10": [-11.8, -7.4, -4.4], "optB88-vdW": [-8.8, -5.0, -2.3], "RPBE": [-8.4, -4.6, -2.0], "range": [3.4, 2.8, 2.4], "range_without_RPBE": [3.4, 2.8, 2.4]}}, "from_the_gas": {"about": "Of an ideal gas that is trapped at every collision, and then either leaves or takes this step, on 15 sites a nm².", "collisions_per_site_and_s_at_10_Pa": [13000.0, 12000.0, 11000.0], "log10_chance_per_collision": {"rev-vdW-DF2": [-1.1, -1.2, -1.3], "r²SCAN+rVV10": [-0.6, -0.9, -1.0], "optB88-vdW": [-1.1, -1.2, -1.3], "RPBE": [-4.3, -3.9, -3.6], "range": [3.7, 3.0, 2.6], "range_without_RPBE": [0.5, 0.3, 0.3]}}}, "in_rev-vdW-DF2": {"apart": {"HCl*": "no bond to the slab", "Cl*": "Cl to 1 Si", "H*": "H to 1 Si"}, "along_the_path": {"before": {"eV_against_the_top_on_the_structures_mesh": -0.07, "parting_Cl1–H2_Å": 1.32, "bonded": "no bond to the slab"}, "top": {"eV_against_the_top_on_the_structures_mesh": 0.0, "parting_Cl1–H2_Å": 1.43, "bonded": "Cl to 1 Si"}, "after": {"eV_against_the_top_on_the_structures_mesh": -2.1, "parting_Cl1–H2_Å": 3.88, "bonded": "Cl to 1 Si; H to 1 Si"}}, "at_the_top": {"bonds_to_the_slab_Å": {"Cl1–Si(s)": [2.7]}, "own_bonds_Å": {"Cl1–H2": 1.43}, "bader_charge_e": -0.14, "bader_charges_e": {"Cl1": -0.36, "H2": 0.23}, "work_function_eV": {"clean": 5.07, "with_it": 5.1}, "largest_move_of_a_slab_atom_Å": 0.12, "wavenumbers_cm-1": "162i 42 80 550 750 1028", "structure_Å": "Cl1 0.00 0.00 2.40; H2 0.96 0.80 1.69; Si(s) -0.65 -0.75 -0.11"}}, "notes": ["No barrier was sought between the gas and its adsorbed state."], "run_times": ["a search for a fragment's poses with the learned potential PET-MAD (98 atoms): 161 s on 16 vCPUs (AMD EPYC).", "a search for a step's saddles with the learned potential PET-MAD (98 atoms): 1,080 s on 16 vCPUs (AMD EPYC).", "rev-vdW-DF2 search for a saddle and its ends in our DFT code, with the learned potential PET-MAD choosing the steps, 2 runs (98 atoms): 914 to 1,614 s each on 16 vCPUs (AMD EPYC, Intel Xeon).", "rev-vdW-DF2 relaxation of a slab in our DFT code (96 atoms): 43 s on 16 vCPUs (AMD EPYC).", "rev-vdW-DF2 single point on a slab in our DFT code, with a search for lower electronic states, 3 runs (96 to 98 atoms): 25 to 300 s each on 16 vCPUs (AMD EPYC).", "r²SCAN+rVV10 single point on a slab in our DFT code, with a search for lower electronic states, 2 runs (96 to 98 atoms): 137 to 224 s each on 16 vCPUs (AMD EPYC, Intel Xeon).", "optB88-vdW single point on a slab in our DFT code, with a search for lower electronic states, 2 runs (96 to 98 atoms): 42 to 58 s each on 16 vCPUs (AMD EPYC, Intel Xeon).", "RPBE single point on a slab in our DFT code, with a search for lower electronic states, 2 runs (96 to 98 atoms): 25 to 31 s each on 16 vCPUs (AMD EPYC).", "searches for saddles and their ends with a learned potential, and not DFT (98 atoms): 8 s on one shared H100.", "rev-vdW-DF2 force constants of an adsorbate by finite differences in our DFT code (98 atoms): 222 s on 16 vCPUs (AMD EPYC)."]}